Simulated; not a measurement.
{"material": "amorphous Ca₂Ga₂O₅ on 4H-SiC", "family": "amorphous insulators on GaN and silicon carbide", "design": {"channel": "4H-SiC", "host": "Ca", "guest": "Ga", "share": 0.5, "nitrogen": 0}, "what": "one cell of amorphous Ca₂Ga₂O₅", "formula": "Ca26Ga26O65", "method": "Quenched from the melt with the learned potential PET-MAD, which also gave the vibrations, and relaxed with its cell in r²SCAN (our DFT code). The gap with vibrations is from one snapshot, so its difference from the gap at rest is noisy. A gap is at Γ. It passes over one filled level for every 20 anions, and up to as many empty ones that are spread over fewer than ten atoms. The optical permittivity is from r²SCAN in VASP.", "check_against_measurements": {"summary": "Barriers for holes were compared with 18 photoemission values from three groups, mostly of simple oxides on GaN. A change of insulator within one group's values was 0.63 eV off, against 1.03 eV for predicting no change, but among the metal oxides alone it was hardly better than predicting no change. Barriers for electrons failed the same check (1.6 eV off, no better than no change), and oxynitrides, the interface's own dipole and the other properties are unchecked.", "properties": {"barrier for holes": {"bar": "missed, with an error in a change of 0.63 eV, where 0.5 was allowed and predicting no change gives 1.03", "least_change_taken_as_resolved": "0.65 eV"}}, "failed": {"barrier for electrons": "an error in a change of 1.63 eV, against a bar of 0.50 and 1.60 for predicting no change"}}, "known_limit": "Against 12 measured cases on GaN and SiC, ten of this method's conduction edges were within about 0.8 eV, as often high as low. MgO's was about 3 eV too low, and that of an oxide of Al and Ti 1.5 eV too high. So a change in the barrier for electrons between insulators was no better than predicting none.", "caveats": ["By our own rule, a cell is partly crystallised if its cations' strongest Bragg peak is over half a perfect crystal's. Glassy ones have 0.15 to 0.4 of it, and some lie between.", "The hybrid's gaps of these glasses can miss those of real films by about 2 eV either way. Silica's is 9.9 eV against a measured 8.9 (Afanas'ev and Stesmans, 2000), and MgO's barriers on GaN are 2.3 eV for holes and 0.1 for electrons, against a measured 1.2 and 2.8 (Supardan and colleagues, 2019)."], "quench_ps": 14.7, "partly_crystallised": false, "density_g_cm3": 3.861, "optical_permittivity_zz": 3.174, "gap_ev": {"r2scan": 3.233, "hse06": 4.317, "dielectric_dependent_pbe0": 5.671, "dielectric_dependent_pbe0_with_vibrations": 5.305}, "cations": {"Ca": {"anions_around": 5.5, "median_bond_angstrom": 2.368}, "Ga": {"anions_around": 4.115, "median_bond_angstrom": 1.853}}, "largest_force_left_ev_angstrom": 0.04, "structure_from_learned_potential": {"lattice_angstrom": [[11.906, 0.0, 0.0], [0.0, 11.906, 0.0], [0.0, 0.0, 11.906]], "sites_fractional": [["O", 0.7544, 0.412, 0.3403], ["O", 0.5465, 0.1526, 0.6549], ["Ga", 0.6109, 0.9023, 0.5048], ["O", 0.1752, 0.2688, 0.9561], ["Ca", 0.4942, 0.9391, 0.263], ["Ca", 0.7114, 0.5285, 0.1878], ["Ca", 0.8461, 0.779, 0.991], ["Ca", 0.3518, 0.1853, 0.4196], ["O", 0.9428, 0.137, 0.0662], ["Ga", 0.6839, 0.1659, 0.5919], ["O", 0.8713, 0.6233, 0.1211], ["Ca", 0.9794, 0.9769, 0.1533], ["Ga", 0.4402, 0.0363, 0.6299], ["O", 0.4559, 0.3701, 0.0817], ["Ca", 0.4341, 0.9436, 0.9385], ["Ga", 0.8543, 0.9868, 0.5806], ["Ca", 0.3642, 0.7633, 0.7775], ["O", 0.9541, 0.2243, 0.2919], ["O", 0.7869, 0.7484, 0.7837], ["Ca", 0.1442, 0.0653, 0.6588], ["O", 0.8937, 0.778, 0.3183], ["Ca", 0.9266, 0.4704, 0.6994], ["O", 0.139, 0.0482, 0.8525], ["Ca", 0.3082, 0.4305, 0.9638], ["O", 0.6991, 0.9843, 0.6104], ["O", 0.338, 0.7214, 0.5865], ["Ca", 0.9028, 0.4889, 0.9826], ["Ga", 0.1185, 0.8951, 0.8928], ["O", 0.4506, 0.736, 0.3771], ["O", 0.0751, 0.1827, 0.514], ["O", 0.5251, 0.5226, 0.2632], ["O", 0.3823, 0.1307, 0.9379], ["O", 0.8278, 0.1245, 0.5037], ["Ca", 0.0877, 0.2385, 0.13], ["O", 0.4488, 0.5394, 0.9017], ["O", 0.6696, 0.2799, 0.4843], ["O", 0.9772, 0.5559, 0.3525], ["O", 0.7033, 0.1458, 0.1328], ["O", 0.0191, 0.989, 0.339], ["Ca", 0.9253, 0.4051, 0.2591], ["Ga", 0.1197, 0.6007, 0.8703], ["Ga", 0.2292, 0.1211, 0.9533], ["Ga", 0.1418, 0.3334, 0.818], ["Ga", 0.4769, 0.6864, 0.5268], ["O", 0.7777, 0.2544, 0.6847], ["O", 0.1182, 0.7419, 0.4315], ["O", 0.0, 0.8936, 0.9902], ["O", 0.2622, 0.8479, 0.9307], ["Ga", 0.0453, 0.8792, 0.443], ["O", 0.4196, 0.3394, 0.3522], ["Ga", 0.2704, 0.0511, 0.2198], ["Ca", 0.9171, 0.0598, 0.8856], ["Ga", 0.8178, 0.2286, 0.0602], ["O", 0.4678, 0.9698, 0.488], ["O", 0.7492, 0.9621, 0.9237], ["O", 0.4989, 0.5419, 0.5774], ["O", 0.4423, 0.7132, 0.1156], ["O", 0.1847, 0.0671, 0.0928], ["Ga", 0.5122, 0.6749, 0.2498], ["Ca", 0.1418, 0.746, 0.6237], ["O", 0.9384, 0.0663, 0.6872], ["Ga", 0.0926, 0.3325, 0.5496], ["O", 0.6009, 0.7667, 0.5808], ["Ca", 0.256, 0.7681, 0.107], ["O", 0.0524, 0.8451, 0.7606], ["O", 0.669, 0.9248, 0.363], ["O", 0.3226, 0.1357, 0.6199], ["O", 0.5828, 0.3204, 0.8746], ["Ga", 0.7853, 0.3948, 0.4899], ["O", 0.5468, 0.9818, 0.0846], ["O", 0.2887, 0.3686, 0.7793], ["O", 0.9791, 0.6614, 0.8966], ["Ca", 0.1637, 0.5721, 0.3766], ["Ca", 0.3155, 0.5111, 0.6535], ["O", 0.2195, 0.6351, 0.7619], ["O", 0.0481, 0.4253, 0.1155], ["Ca", 0.7656, 0.1928, 0.3274], ["O", 0.1941, 0.1591, 0.3067], ["O", 0.2977, 0.9017, 0.2478], ["O", 0.055, 0.2831, 0.6996], ["O", 0.8157, 0.2255, 0.9066], ["Ga", 0.1486, 0.5358, 0.1285], ["Ca", 0.5587, 0.4306, 0.4319], ["Ca", 0.6736, 0.5984, 0.7073], ["Ga", 0.7326, 0.3195, 0.8223], ["Ca", 0.5029, 0.1753, 0.0928], ["Ca", 0.2978, 0.848, 0.4357], ["Ca", 0.8894, 0.667, 0.4853], ["O", 0.2691, 0.49, 0.217], ["O", 0.7793, 0.4662, 0.8175], ["O", 0.6616, 0.7109, 0.2423], ["Ga", 0.6984, 0.9989, 0.0638], ["Ca", 0.6507, 0.8814, 0.7775], ["O", 0.5266, 0.7714, 0.8839], ["O", 0.1854, 0.4444, 0.5233], ["Ga", 0.7547, 0.8286, 0.2742], ["O", 0.9305, 0.3501, 0.5366], ["O", 0.9808, 0.6414, 0.6481], ["O", 0.0563, 0.4572, 0.8505], ["Ga", 0.5142, 0.6602, 0.9858], ["O", 0.4533, 0.9383, 0.746], ["Ca", 0.4251, 0.2321, 0.7755], ["Ga", 0.919, 0.2061, 0.6173], ["O", 0.8068, 0.3735, 0.1066], ["O", 0.4128, 0.1091, 0.2459], ["Ga", 0.5526, 0.4384, 0.9685], ["Ga", 0.4086, 0.4238, 0.2261], ["O", 0.7948, 0.9062, 0.146], ["O", 0.6325, 0.5607, 0.0198], ["Ga", 0.053, 0.1357, 0.3687], ["Ga", 0.9614, 0.6638, 0.2384], ["Ga", 0.9379, 0.7368, 0.7622], ["O", 0.9165, 0.859, 0.5335], ["O", 0.2103, 0.5904, 0.9982], ["O", 0.7726, 0.5255, 0.567], ["O", 0.162, 0.931, 0.5361], ["O", 0.1127, 0.6711, 0.1972]]}, "structure_after_r2scan": {"lattice_angstrom": [[11.695, -0.116, -0.067], [-0.116, 11.987, 0.15], [-0.067, 0.15, 11.954]], "sites_fractional": [["O", 0.7556, 0.4064, 0.3371], ["O", 0.5499, 0.1498, 0.6643], ["Ga", 0.6122, 0.9033, 0.5041], ["O", 0.1739, 0.2672, 0.9572], ["Ca", 0.495, 0.9394, 0.2621], ["Ca", 0.7111, 0.5273, 0.1907], ["Ca", 0.8427, 0.7764, 0.9914], ["Ca", 0.354, 0.1782, 0.4181], ["O", 0.9427, 0.1362, 0.0687], ["Ga", 0.6848, 0.1655, 0.5938], ["O", 0.8729, 0.6222, 0.1228], ["Ca", 0.9825, 0.9746, 0.152], ["Ga", 0.4418, 0.0363, 0.6298], ["O", 0.4566, 0.3712, 0.0835], ["Ca", 0.435, 0.9451, 0.935], ["Ga", 0.8553, 0.9877, 0.5788], ["Ca", 0.3645, 0.762, 0.7793], ["O", 0.9558, 0.2288, 0.2918], ["O", 0.7839, 0.7492, 0.7881], ["Ca", 0.144, 0.06, 0.6564], ["O", 0.9035, 0.7825, 0.315], ["Ca", 0.925, 0.4674, 0.696], ["O", 0.1369, 0.0494, 0.8508], ["Ca", 0.3072, 0.4304, 0.964], ["O", 0.698, 0.9851, 0.6102], ["O", 0.3367, 0.7209, 0.5862], ["Ca", 0.8988, 0.4895, 0.9813], ["Ga", 0.1168, 0.8957, 0.8912], ["O", 0.4465, 0.7345, 0.3753], ["O", 0.0821, 0.1853, 0.5127], ["O", 0.525, 0.5222, 0.2673], ["O", 0.382, 0.1299, 0.9365], ["O", 0.8291, 0.1279, 0.5046], ["Ca", 0.0893, 0.2386, 0.1324], ["O", 0.4506, 0.5407, 0.9006], ["O", 0.6667, 0.2794, 0.4863], ["O", 0.9765, 0.556, 0.3528], ["O", 0.703, 0.1435, 0.1323], ["O", 0.0108, 0.994, 0.339], ["Ca", 0.9279, 0.4071, 0.2561], ["Ga", 0.1191, 0.5996, 0.8721], ["Ga", 0.2266, 0.121, 0.9536], ["Ga", 0.1388, 0.333, 0.8192], ["Ga", 0.4754, 0.6864, 0.5253], ["O", 0.7798, 0.2544, 0.6868], ["O", 0.1125, 0.7421, 0.433], ["O", 0.9973, 0.8944, 0.9881], ["O", 0.2617, 0.8478, 0.9298], ["Ga", 0.0383, 0.8784, 0.4378], ["O", 0.4206, 0.3347, 0.3537], ["Ga", 0.2706, 0.0504, 0.2187], ["Ca", 0.9167, 0.0644, 0.8861], ["Ga", 0.8188, 0.2295, 0.0612], ["O", 0.4689, 0.9735, 0.4874], ["O", 0.7448, 0.9682, 0.9225], ["O", 0.4988, 0.5431, 0.579], ["O", 0.4458, 0.7106, 0.1166], ["O", 0.1819, 0.0652, 0.0923], ["Ga", 0.5138, 0.6735, 0.2532], ["Ca", 0.1392, 0.7467, 0.6232], ["O", 0.9385, 0.0649, 0.6876], ["Ga", 0.0967, 0.3332, 0.5489], ["O", 0.6021, 0.7664, 0.5789], ["Ca", 0.2591, 0.7695, 0.106], ["O", 0.054, 0.8446, 0.7586], ["O", 0.6718, 0.924, 0.3626], ["O", 0.3235, 0.1342, 0.6181], ["O", 0.581, 0.3208, 0.8779], ["Ga", 0.7871, 0.3927, 0.4863], ["O", 0.5434, 0.9812, 0.0848], ["O", 0.2885, 0.3686, 0.7809], ["O", 0.9792, 0.6609, 0.8989], ["Ca", 0.1679, 0.5764, 0.3787], ["Ca", 0.3157, 0.5147, 0.6582], ["O", 0.2177, 0.635, 0.7622], ["O", 0.0487, 0.4247, 0.1112], ["Ca", 0.764, 0.1967, 0.3265], ["O", 0.1948, 0.156, 0.3031], ["O", 0.2954, 0.9013, 0.247], ["O", 0.0555, 0.2822, 0.6988], ["O", 0.8213, 0.2326, 0.9079], ["Ga", 0.1508, 0.5356, 0.1297], ["Ca", 0.5567, 0.4312, 0.4372], ["Ca", 0.6743, 0.5994, 0.7], ["Ga", 0.7311, 0.3192, 0.8212], ["Ca", 0.5042, 0.1762, 0.0887], ["Ca", 0.2956, 0.8489, 0.4352], ["Ca", 0.8901, 0.6658, 0.4826], ["O", 0.2687, 0.4868, 0.2221], ["O", 0.7755, 0.4669, 0.8129], ["O", 0.6678, 0.7062, 0.255], ["Ga", 0.6974, 0.9992, 0.0634], ["Ca", 0.6507, 0.8826, 0.778], ["O", 0.5269, 0.7743, 0.888], ["O", 0.1861, 0.451, 0.5271], ["Ga", 0.7583, 0.8301, 0.2765], ["O", 0.9329, 0.3501, 0.5347], ["O", 0.9735, 0.6427, 0.6509], ["O", 0.0544, 0.4562, 0.8494], ["Ga", 0.516, 0.6596, 0.9872], ["O", 0.4509, 0.9349, 0.744], ["Ca", 0.4232, 0.2319, 0.7744], ["Ga", 0.9208, 0.2069, 0.6199], ["O", 0.8028, 0.3722, 0.1066], ["O", 0.416, 0.1086, 0.2439], ["Ga", 0.5559, 0.4398, 0.9678], ["Ga", 0.4094, 0.4208, 0.2277], ["O", 0.7931, 0.9026, 0.1432], ["O", 0.637, 0.5619, 0.0201], ["Ga", 0.0526, 0.1374, 0.37], ["Ga", 0.9645, 0.6651, 0.2389], ["Ga", 0.936, 0.7364, 0.7638], ["O", 0.9097, 0.8592, 0.5312], ["O", 0.2136, 0.5904, 0.9989], ["O", 0.7699, 0.5217, 0.5603], ["O", 0.159, 0.9318, 0.5303], ["O", 0.1182, 0.669, 0.1979]]}, "run_times": ["r²SCAN and HSE06 on the channel's crystal in our DFT code (8 atoms): 8 s on 16 vCPUs (Intel Xeon).", "melt, quench and vibrations of the glass with PET-MAD, 6 runs (117 atoms): 2,626 to 3,286 s each on 4 vCPUs (AMD EPYC).", "r²SCAN relaxation of the glass in our DFT code, 6 runs (117 atoms): 103 to 549 s each on 16 vCPUs (AMD EPYC, Intel Xeon).", "levels of the glass in our DFT code, once with HSE06 and twice with dielectric-dependent PBE0, 6 runs (117 atoms): 407 to 944 s each on 16 vCPUs (AMD EPYC, Intel Xeon).", "melt and quench of the insulator on the channel with PET-MAD, 10 runs (288 atoms): 777 to 1,536 s each on 16 vCPUs (AMD EPYC, Intel Xeon).", "r²SCAN relaxation of the stack in our DFT code, 10 runs (384 atoms): 217 to 738 s each on 16 vCPUs (AMD EPYC, Intel Xeon)."]}